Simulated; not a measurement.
{"step": "TiCpNCl2* + H* → TiCpNCl* + HCl*", "abbreviations": {"Cp": "cyclopentadienyl, C5H5"}, "face": "TiN(100)", "about": "Part of a network of reactions for the thermal atomic layer deposition of TiN on itself. The slab was cut from the crystal at rev-vdW-DF2's lattice (a = 4.230 Å), and is 6.4 Å thick, with its lowest 50% of atoms held and N and Ti outermost. In rev-vdW-DF2 it had the lowest surface energy of 6 endings with the film's own formula, of 6 low-index faces that aren't polar, each in its smallest cell. In rev-vdW-DF2's tests of this slab with Cl, CO and an adatom, a finer k-mesh than the energies' moved an energy of adsorption by up to 0.03 eV (1.4%), a wider cell (where the site was the same) by 0.010 eV (0.5%), and more held layers by 0.12 eV (6.2%), where the percentages are of those energies' mean size. Its low work function can bring the program's warning of density in the vacuum, but 7.5 Å more vacuum moved the energies of NH₃, NH₂ and Br by under 0.001 eV (0.1% of their binding). Vibrations are taken on a rigid slab, so by the reduced mass the stretch of a bond to one of its N, other than H's, can be a quarter or more too low.", "method": "Plane-wave PAW DFT in our DFT code. rev-vdW-DF2 made the structures and vibrations, from starts that learned potentials proposed, and r²SCAN+rVV10, optB88-vdW and RPBE are single points on those structures. optB88-vdW is close kin to rev-vdW-DF2, so their agreement shows little, and RPBE has no dispersion, so it binds large fragments too weakly. A star marks what is adsorbed. Each fragment is alone in its cell on a clean face, where a film that grows is crowded and rough. Energies are electronic, with no zero-point energy unless they say so. The slab is Ti48N48, with its lowest 48 atoms held, in a cell of 1.07 nm² by 25 Å, with a dipole correction. Its k-mesh is 2×2 shifted for structures and 3×3 for energies, which are extrapolated from a Gaussian smearing of 0.2 eV. Each energy had a search for lower electronic states. rev-vdW-DF2's also tested for a magnet, and the other methods have spin only where it found one. Wavenumbers are with the slab held still, so by the reduced mass the stretch of a bond to one of its atoms is too low, by up to about half where that atom is much the lighter. Reactants and products are each at their lowest found, and apart, from runs that aren't among those timed here. Atoms count as bonded within 1.22 times the sum of their covalent radii plus 0.1 Å, and hollows of different stacking aren't told apart.", "search": "The learned potential PET-MAD began 36 scans and 80 guesses with the bonds half made, and refined the lowest, which it also tried at 24 other places. Another learned potential climbed from 32 copies of the lowest tops. DFT tried 1 of the lowest paths, and a lower one may exist. Moves between sites and conformers are taken to be faster than the step. One calculator jumped between all these structures, which is the likely cause of any warning on its trajectory's energy.", "known_errors": ["Against 15 barriers of small molecules on Ru, Rh, Ir and NiAl, derived from measurements (three are those of functionals that match molecular beams, one of them RPBE), the mean absolute error was 0.41 eV (46% of the mean size) in rev-vdW-DF2, 0.50 (55%) in r²SCAN+rVV10, 0.35 (39%) in optB88-vdW and 0.16 (18%) in RPBE. On average rev-vdW-DF2 put the 7 from the gas 0.56 eV (77%) too low, the 5 splittings on the surface 0.29 eV (31%) too low and the 3 recombinations 0.28 eV (22%) too high. In rev-vdW-DF2, 29 differences between them of over 0.2 eV (0.87 on average) were 58% off, and 86% had the right sign. So rev-vdW-DF2 missed our pass mark (0.2 eV and 25%, with differences under 50% off and 85% right in sign). RPBE met it. Trends between faces are barely tested. No measured case had a halogen, a precursor or a large ligand, or was on Mo or a silicide.", "In all 26 whole reactions that were checked against tabulated enthalpies (of metal halides, carbonyls and RuO₄), all four methods put the way from the gaseous precursor to the film too far uphill, by a mean 1.6 to 1.9 eV a molecule (47% to 57% of the mean size). Their spread doesn't show this error, and how it's shared among the steps is unknown.", "A random 162 steps were searched again on PET-MAD alone, about three times as hard and from another seed. In rev-vdW-DF2 its top was over 0.1 eV lower (about 14% of a typical barrier) in 24, and that much higher in 11. Only 10 of the lower ones were converged saddles that lead to the products, and those were at most 0.5 eV lower.", "As a test of the program alone, VASP made r²SCAN+rVV10 single points on the same structures for 1099 steps of smaller fragments without spin. Its barriers differed from our DFT code's by a mean 0.004 eV (0.6% of their mean size), and by at most 0.03."], "outcome": "On the lowest proposed path DFT couldn't converge this step's saddle, so the barrier is only an estimate, which may be too high or too low. The top is no stationary point: DFT relaxed it with its reacting coordinates held where PET-MAD's path was highest, and with springs on any other bond within the adsorbate that was about to part. Its distances from the slab were held too, as a first relaxation slid away from that point or was otherwise unsound. ", "in_rev-vdW-DF2": {"apart": {"TiCpNCl2*": "Ti to 1 Ti; Cl to 1 Ti (×2); N to 1 Ti", "H*": "H to 1 Ti", "TiCpNCl*": "Ti to 1 N and 4 Ti; Cl to 1 Ti; N to 1 Ti"}, "at_the_top": {"bonds_to_the_slab_Å": {"Ti1–Ti(s)": [3.36], "Cl12–Ti(s)": [2.7], "N14–Ti(s)": [1.83]}, "own_bonds_Å": {"Ti1–C2": 2.31, "Ti1–C4": 2.32, "C2–C4": 1.42, "Ti1–C6": 2.39, "C4–C6": 1.43, "Ti1–C8": 2.39, "C6–C8": 1.42, "Ti1–C10": 2.34, "C2–C10": 1.42, "C8–C10": 1.42, "Ti1–Cl12": 2.36, "Ti1–N14": 1.79, "Cl13–H15": 1.3}, "bader_charge_e": -1.03, "bader_charges_e": {"Ti1": 1.58, "C2": -0.14, "C4": -0.18, "C6": -0.14, "C8": -0.15, "C10": -0.15, "Cl12": -0.71, "Cl13": -0.35, "N14": -1.28}, "work_function_eV": {"clean": 3.17, "with_it": 3.71}, "d_band_centre_of_the_bonded_atoms_when_clean_eV": 0.79, "moment_of_the_cell_μB": 0.93, "largest_move_of_a_slab_atom_Å": 0.48, "wavenumbers_cm-1": "391i 190i 29 30 37 43 46 75 76 101 103 121 155 164 273 300 326 412 480 603 604 765 774 781 798 830 833 864 877 1001 1005 1049 1054 1116 1247 1345 1355 1419 1423 2536 3126 3129 3141 3147 3156", "structure_Å": "Ti1 0.00 0.00 3.48; C2 -1.19 0.99 5.19; H3 -1.94 1.73 4.92; C4 0.19 1.24 5.43; H5 0.67 2.22 5.43; C6 0.82 0.00 5.72; H7 1.88 -0.15 5.92; C8 -0.16 -1.02 5.63; H9 0.01 -2.09 5.77; C10 -1.40 -0.41 5.30; H11 -2.35 -0.92 5.14; Cl12 1.86 -1.16 2.60; Cl13 -0.59 -3.85 2.90; N14 -1.14 0.40 2.16; H15 -0.41 -2.58 3.09; Ti(s) -1.09 0.39 0.32; Ti(s) 1.45 -1.28 -0.07"}}, "notes": ["HCl* has no energy, as it relaxed to Cl* + H*."], "notes_on_the_results": {"doubts": ["The minimum just before the top, with the reactants side by side, lies 0.36 eV below them apart, so the barrier from there is that much higher."]}, "run_times": ["a search for a fragment's poses with the learned potential PET-MAD (110 atoms): 793 s on 16 vCPUs (Intel Xeon).", "a search for a step's saddles with the learned potential PET-MAD (111 atoms): 4,800 s on 16 vCPUs (AMD EPYC).", "rev-vdW-DF2 search for a saddle and its ends in our DFT code, with the learned potential PET-MAD choosing the steps (111 atoms): 4,434 s on 16 vCPUs (Intel Xeon).", "rev-vdW-DF2 relaxation of a slab in our DFT code (96 atoms): 72 s on 16 vCPUs (Intel Xeon).", "rev-vdW-DF2 single point on a slab in our DFT code, with a search for lower electronic states, 2 runs (96 atoms): 53 to 339 s each on 16 vCPUs (AMD EPYC, Intel Xeon).", "r²SCAN+rVV10 single point on a slab in our DFT code, with a search for lower electronic states (96 atoms): 141 s on 16 vCPUs (AMD EPYC).", "optB88-vdW single point on a slab in our DFT code, with a search for lower electronic states (96 atoms): 53 s on 16 vCPUs (AMD EPYC).", "RPBE single point on a slab in our DFT code, with a search for lower electronic states (96 atoms): 125 s on 16 vCPUs (Intel Xeon).", "searches for saddles and their ends with a learned potential, and not DFT (111 atoms): 42 s on one shared H100.", "rev-vdW-DF2 relaxation of a held top in our DFT code, with the learned potential PET-MAD choosing the steps (111 atoms): 608 s on 16 vCPUs (Intel Xeon).", "rev-vdW-DF2 single point on a slab in our DFT code, with a search for lower electronic states (111 atoms): 186 s on 32 vCPUs (AMD EPYC).", "r²SCAN+rVV10 single point on a slab in our DFT code, with a search for lower electronic states (111 atoms): 403 s on 32 vCPUs (Intel Xeon).", "optB88-vdW single point on a slab in our DFT code, with a search for lower electronic states (111 atoms): 443 s on 32 vCPUs (AMD EPYC).", "RPBE single point on a slab in our DFT code, with a search for lower electronic states (111 atoms): 141 s on 32 vCPUs (AMD EPYC).", "rev-vdW-DF2 force constants of an adsorbate by finite differences in our DFT code, 3 runs (111 atoms): 770 to 1,228 s each on 16 vCPUs (AMD EPYC, Intel Xeon)."]}